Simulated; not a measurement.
{"material": "amorphous Ge₂₀In₂₀Te₆₀", "nominal_atomic_percent": {"Ge": 20.0, "In": 20.0, "Te": 60.0}, "how_its_cells_were_made": "A learned potential (a NEP) cooled 6 melts of about 100 atoms (starting temperature 1200 K) at 0.7 to 2.1 K/ps, under 0.3 GPa, and another, PET-MAD, annealed them. VASP, in r²SCAN+rVV10 without spin, then relaxed each glass's atoms and volume at 0 K. The melts were cooled under a load, which was chosen to bring six trial glasses near their measured densities. So fast a quench leaves more disorder than a real glass has, and the composition may really crystallise or unmix.", "cell": "Number 6 of 6. One cell's values scatter about the glass's.", "atoms_in_the_cell": {"Ge": 20, "In": 20, "Te": 60}, "structure": {"method": "A learned potential's quench, last relaxed in r²SCAN+rVV10 by our DFT code.", "cubic_cell_side_angstrom": 15.026, "positions_angstrom": {"Ge": [[13.78, 4.66, 14.44], [11.01, 3.03, 14.98], [10.62, 12.14, 0.06], [0.8, 11.64, 13.28], [6.03, 1.12, 11.33], [8.18, 13.03, 12.77], [4.26, 0.42, 4.88], [1.12, 3.05, 5.62], [0.88, 8.28, 10.8], [11.4, 2.75, 3.49], [1.1, 4.94, 7.65], [1.89, 0.57, 5.82], [4.97, 9.56, 2.84], [6.7, 10.17, 14.6], [10.26, 0.61, 2.33], [10.81, 11.0, 7.24], [8.28, 2.91, 7.36], [8.21, 13.49, 5.96], [7.5, 2.25, 14.45], [3.18, 11.23, 12.71]], "In": [[6.24, 2.05, 4.12], [2.23, 3.29, 12.44], [12.13, 7.91, 4.44], [3.92, 7.12, 6.77], [10.06, 9.06, 12.94], [6.8, 9.6, 7.07], [14.74, 9.29, 6.96], [1.99, 12.69, 2.6], [10.53, 6.61, 1.23], [1.97, 14.7, 11.55], [9.92, 1.33, 10.12], [3.88, 1.19, 0.81], [3.69, 4.99, 3.35], [5.45, 4.86, 10.2], [3.47, 12.02, 6.46], [12.98, 10.61, 10.59], [9.09, 10.57, 3.24], [3.04, 6.82, 13.58], [12.31, 4.15, 7.06], [14.12, 2.35, 9.52]], "Te": [[9.41, 7.79, 3.56], [5.27, 7.24, 4.17], [5.94, 0.12, 14.07], [0.58, 10.53, 9.29], [9.62, 0.68, 7.21], [0.64, 5.6, 12.55], [11.49, 9.76, 0.25], [7.96, 4.03, 5.07], [2.72, 10.44, 4.14], [7.79, 14.25, 10.41], [3.48, 8.86, 11.6], [5.99, 2.52, 8.63], [4.74, 4.52, 13.01], [3.79, 3.99, 5.94], [4.07, 12.95, 11.01], [11.92, 8.54, 7.21], [10.03, 4.26, 8.76], [5.45, 3.42, 1.73], [5.41, 14.08, 6.81], [4.48, 14.0, 2.59], [4.18, 9.82, 8.06], [9.53, 4.0, 1.93], [13.9, 5.24, 9.24], [11.84, 13.54, 1.9], [14.51, 9.44, 12.92], [12.88, 5.19, 4.55], [6.63, 10.95, 4.6], [6.65, 7.74, 0.38], [8.59, 11.04, 8.58], [13.23, 6.91, 0.77], [13.13, 2.49, 1.35], [14.55, 13.38, 11.82], [1.61, 1.07, 14.07], [11.38, 4.65, 12.95], [0.37, 14.85, 3.76], [7.02, 6.81, 7.37], [10.86, 12.69, 12.54], [0.18, 12.66, 0.53], [12.44, 1.06, 11.31], [2.98, 6.08, 9.33], [7.96, 14.77, 3.47], [14.41, 11.42, 5.16], [7.53, 10.35, 12.14], [12.12, 12.66, 8.75], [11.4, 8.26, 10.69], [8.87, 6.5, 13.94], [10.79, 12.15, 4.87], [1.98, 1.98, 9.9], [13.52, 1.61, 6.88], [1.56, 2.14, 2.74], [1.33, 5.51, 1.99], [2.36, 7.89, 1.01], [8.06, 12.09, 0.98], [13.91, 9.6, 3.1], [8.06, 2.89, 11.82], [7.21, 7.01, 10.12], [1.08, 7.06, 5.9], [4.3, 11.14, 0.04], [1.38, 13.63, 7.48], [9.74, 0.75, 14.64]]}}, "density": {"method": "The volume that VASP's r²SCAN+rVV10 gave after the learned potential's quench.", "known_error": "It was about 4% under the measured density in 32 chalcogenide glasses and films.", "g_per_cm3": 5.58}, "thermal_conductivity": {"method": "Calculated by the harmonic theory of Allen and Feldman, in r²SCAN+rVV10 without spin, by our plane-wave PAW DFT code. That relaxed the cell's atoms again at its volume, to 0.003 eV/Å, and found its force constants by perturbation theory, at 300 eV and Γ. They were interpolated to 4×4×4 wavevectors, with the long-ranged forces of the Born charges. A mode's diffusivity sums its couplings to the others by the heat flux, and we gave that sum's delta function a Gaussian's standard deviation of 0.31 meV, which is four spacings of the lower half of the modes. The modes have Bose–Einstein statistics, and the structure is frozen at every temperature. Anharmonicity, the long free paths of sound waves, any electrons' heat and a film's interfaces are left out.", "known_error": "It usually reads low, and it failed its check on changes. For about 35 chalcogenide glasses and films at room temperature, it gave a median of about 0.75 of the measured value, and 0.6 to 1.15 for eight in ten. Most bulk selenides read about 0.7, as did Ge₂Sb₂Te₅, the best-measured film, while one laboratory's films and two Te-rich glasses mostly read high. It followed the changes among bulk Ge–Ga–Se glasses, but among like tellurides it did worse than assuming none. Other temperatures are unchecked, and many such glasses soften or crystallise below 600 K.", "at_300_k_w_per_m_k": 0.134, "along_x_y_and_z_at_300_k_w_per_m_k": [0.129, 0.141, 0.132], "by_temperature_w_per_m_k": {"100 K": 0.126, "150 K": 0.131, "200 K": 0.133, "250 K": 0.134, "300 K": 0.134, "400 K": 0.135, "500 K": 0.135, "600 K": 0.135}}, "dielectric_response": {"method": "Perturbation theory in r²SCAN+rVV10 by our DFT code, on one shifted k-point, with the ions' part from the harmonic modes at Γ. One soft mode can dominate that part in a cell.", "known_error": "These weren't checked against measurements, and defect levels in a quenched cell's gap can inflate them. In 99 chalcogenide cells the electronic constant was a median 6% above that of a method in VASP, and the static one 9%. In this cell, the program warned that the k-points may be too few for this response.", "electronic_dielectric_constant": 13.3, "static_dielectric_constant": 24.0, "mean_born_charges_e": {"Ge": 2.05, "In": 2.95, "Te": -1.67}}, "notes_on_the_results": {"remarks": ["2 of the 6 melts showed Bragg peaks at first, and ended amorphous only when cooled again, faster."]}, "run_times": ["r²SCAN+rVV10 relaxation, perturbation theory with a field and Allen–Feldman sums in our DFT code (100 atoms): 2,618 s on 16 vCPUs (AMD EPYC)."]}